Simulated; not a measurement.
{"fragment": "H", "formula": "H", "covered_by": "Cl*, 8 in the cell, or 6.9 a nm²", "face": "NiSi(111)", "about": "Part of a network of reactions for the thermal atomic layer deposition of NiSi on itself. The slab was cut from the crystal at rev-vdW-DF2's lattice (a = 5.156, b = 3.364, c = 5.600 Å), and is 8.2 Å thick, with its lowest 57% of atoms held and Ni and Si outermost. In rev-vdW-DF2 it had the lowest surface energy, by only 1 to 3%, of 39 endings of 9 low-index faces that aren't polar, each in its smallest cell, at chemical potentials midway between those of the film's equilibria with its two neighbouring solids. In rev-vdW-DF2's tests of this slab with Cl, CO and an adatom, a finer k-mesh than the energies' moved an energy of adsorption by up to 0.01 eV (0.8%), a wider cell (where the site was the same) by 0.009 eV (0.7%), and more held layers by 0.03 eV (2.3%), where the percentages are of those energies' mean size.", "method": "Plane-wave PAW DFT in our DFT code. rev-vdW-DF2 made the structures and vibrations, from starts that learned potentials proposed, and r²SCAN+rVV10, optB88-vdW and RPBE are single points on those structures. optB88-vdW is close kin to rev-vdW-DF2, so their agreement shows little. RPBE has no dispersion, so it binds large fragments too weakly, to the slab and to each other. A star marks what is adsorbed. Energies are electronic, with no zero-point energy unless they say so. PET-MAD ran with D3 dispersion. The slab is Ni42Si48, with its lowest 51 atoms held, in a cell of 1.16 nm² by 22.5 Å, with a dipole correction. Its k-mesh is 2×2 shifted for structures and 3×3 shifted for energies, which are extrapolated from a Gaussian smearing of 0.2 eV. Each energy had a search for lower electronic states. rev-vdW-DF2's also tested for a magnet, and the other methods have spin only where it found one. In a bond or a structure the slab's atoms are marked (s) and the layer's (l), and z is from the slab's highest atom under the layer alone. Atoms count as bonded within 1.22 times the sum of their covalent radii plus 0.1 Å, and hollows of different stacking aren't told apart. Wavenumbers are with the slab held still, so by the reduced mass the stretch of a bond to one of its atoms is too low, by up to about half where that atom is much the lighter. The layer is held still too, so the stretch of a heavy atom's bond to one of its light atoms can be several times too low. The layer's copies are spectators, and whatever the equation names is added to them. Every structure has that same count, which stay whole on the slab but are arranged anew, and its energy is taken against the layer alone, as its own search arranged it, which needn't be the lowest way. What is added can squeeze the spectators into the rest of a small cell, which can cost more than on a wide face at this coverage. Only a metal atom that is added, bare or in a complex, may bond to spectators, and not if one of its ligands is their like. Any other bond to one counts as another species, and so as another step. Whether such a layer would form, or last at a process's temperature, isn't tested here.", "the_layer_alone_in_rev-vdW-DF2": {"copies_by_their_bonds": {"Cl to 1 Si": 6, "Cl to 1 Ni and 1 Si": 2}}, "known_errors": ["Against 9 binding energies of H, O and small molecules on Ru, Rh and Ir, derived from measurements, the mean absolute error was 0.33 eV (29% of the mean size) in rev-vdW-DF2, 0.49 (43%) in r²SCAN+rVV10, 0.33 (29%) in optB88-vdW and 0.29 (25%) in RPBE. In rev-vdW-DF2, all of them were too strong. RPBE's error is mostly that of NH₃ and two alkanes, which it binds too weakly or not at all. In rev-vdW-DF2, 7 differences between them of over 0.2 eV (0.61 on average) were 25% off, and 100% had the right sign. So rev-vdW-DF2 missed our pass mark (0.2 eV and 25%, with differences under 50% off and 85% right in sign). Trends between faces are barely tested. No measured case had a halogen, a precursor or a large ligand, or was on Mo or a compound.", "That check is of clean faces. Among spectators only two values were checked, water's binding among O on Ru and CO's barrier to burning among O on Rh (with 0.44 of a layer, against the measured 0.5), and the mean absolute error was 0.18 eV (20% of the mean size) in rev-vdW-DF2, 0.33 (37%) in r²SCAN+rVV10, 0.18 (21%) in optB88-vdW and 0.27 (30%) in RPBE. These are too few for a pass.", "A lower arrangement may exist. A fragment that is no step's reactant has seldom had such a start.", "Of 161 random states and tops on covered faces, a search twice as long from another seed found one lower by over 0.1 eV for 29 (18%), by 1.12 eV at most, and only a higher one for 25. It found one for 1 of the 2 that had none.", "In 14 random cases with no spin in the narrower cells, VASP's r²SCAN+rVV10 gave the saddles' heights over their two ends within 0.008 eV of this program's on average (1.0% of their mean size), and 0.04 eV at worst."], "search": "The learned potential PET-MAD relaxed 62 starts, and then 32 changes to the lowest. Some were set aside, as a spectator rose out of contact with the slab (4 starts); it bonded to a spectator (2 starts). Another learned potential relaxed the lowest again. DFT relaxed 5 of the proposed structures.", "reaction": "0.5 H2(g) → H*", "its_energy_eV": {"covered": {"rev-vdW-DF2": 0.03, "r²SCAN+rVV10": -0.07, "optB88-vdW": 0.03, "RPBE": 0.14, "range": "0.21 eV, of values near zero (0.10 eV without RPBE)", "signs": "differ, but only by RPBE's"}, "clean": {"rev-vdW-DF2": -0.61, "r²SCAN+rVV10": -0.74, "optB88-vdW": -0.61, "RPBE": -0.53}}, "rise_from_the_clean_face_eV": {"rev-vdW-DF2": 0.64, "r²SCAN+rVV10": 0.67, "optB88-vdW": 0.64, "RPBE": 0.67, "range": "0.03 eV, 5% of their mean size (0.03 eV without RPBE)", "signs": "agree"}, "in_rev-vdW-DF2": {"bonded": "H to 1 Si", "bonded_on_the_clean_face": "H to 1 Si", "bonds_to_the_slab_Å": {"H1–Si(s)": [1.51]}, "bader_charge_e": -0.59, "work_function_eV": {"the_layer_alone": 5.57, "with_it": 5.53}, "wavenumbers_cm-1": "509 596 2020", "to_the_nearest_spectators_Å": ["H1–Cl(l) 3.23", "H1–Cl(l) 3.40", "H1–Cl(l) 3.44"], "structure_Å": "H1 0.00 0.00 1.32; Si(s) 0.33 -0.06 -0.15; Cl(l) 0.11 -3.14 2.06; Cl(l) 1.71 2.85 2.05; Cl(l) -1.65 3.01 1.63"}, "run_times": ["a search for a fragment's layers with the learned potential PET-MAD (106 atoms): 2,197 s on 16 vCPUs (AMD EPYC).", "anneals by molecular dynamics, and relaxations with a learned potential, and not DFT (98 atoms): 112 s on one shared H100.", "relaxations with a learned potential, and not DFT, 2 runs (98 to 99 atoms): 1 to 2 s each on one shared H100.", "rev-vdW-DF2 relaxation of a slab in our DFT code, 10 runs (98 to 99 atoms): 64 to 212 s each on 16 vCPUs (AMD EPYC, Intel Xeon).", "rev-vdW-DF2 single point on a slab in our DFT code, with a search for lower electronic states, 5 runs (98 to 99 atoms): 203 to 562 s each on 16 vCPUs (AMD EPYC, Intel Xeon).", "a search for a fragment's poses with the learned potential PET-MAD (91 atoms): 100 s on 16 vCPUs (AMD EPYC).", "a search for a fragment's poses among spectators with the learned potential PET-MAD (99 atoms): 326 s on 16 vCPUs (AMD EPYC).", "r²SCAN+rVV10 single point on a slab in our DFT code, with a search for lower electronic states, 2 runs (98 to 99 atoms): 116 to 288 s each on 16 vCPUs (AMD EPYC, Intel Xeon).", "optB88-vdW single point on a slab in our DFT code, with a search for lower electronic states, 2 runs (98 to 99 atoms): 39 to 61 s each on 16 vCPUs (AMD EPYC).", "RPBE single point on a slab in our DFT code, with a search for lower electronic states, 2 runs (98 to 99 atoms): 39 to 51 s each on 16 vCPUs (AMD EPYC).", "rev-vdW-DF2 force constants of an adsorbate by finite differences in our DFT code (99 atoms): 89 s on 16 vCPUs (AMD EPYC)."]}